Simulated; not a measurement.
{"step": "CHC(CH)OH* → CHCOH* + CH*", "face": "Ni(111)", "about": "Part of a network of reactions for the thermal atomic layer deposition of Ni on itself. The slab was cut from the crystal at rev-vdW-DF2's lattice (a = 3.497 Å), and is 6.1 Å thick, with its lowest 50% of atoms held. It's a magnet in rev-vdW-DF2, with up to 0.7 μB on an atom, and the learned potentials that proposed its structures take no spin. In rev-vdW-DF2's tests of this slab with Cl, CO and an adatom, a finer k-mesh than the energies' moved an energy of adsorption by up to 0.01 eV (0.8%), a wider cell (where the site was the same) by 0.007 eV (0.4%), and more held layers by 0.01 eV (0.6%), where the percentages are of those energies' mean size. r²SCAN+rVV10 makes the clean slab a stronger magnet than rev-vdW-DF2 does (0.81 μB an atom against 0.65), and can stand apart on it: counted from CH₄ and H₂, it puts a C atom 0.48 eV higher, against at most 0.13 on the pure metals without spin.", "method": "Plane-wave PAW DFT in our DFT code. rev-vdW-DF2 made the structures and vibrations, from starts that learned potentials proposed, and r²SCAN+rVV10, optB88-vdW and RPBE are single points on those structures. optB88-vdW is close kin to rev-vdW-DF2, so their agreement shows little, and RPBE has no dispersion, so it binds large fragments too weakly. A star marks what is adsorbed. Each fragment is alone in its cell on a clean face, where a film that grows is crowded and rough. Energies are electronic, with no zero-point energy unless they say so. The slab is Ni64, with its lowest 32 atoms held, in a cell of 0.85 nm² by 22.5 Å, with a dipole correction. Its k-mesh is 2×2 shifted for structures and 3×3 shifted for energies, which are extrapolated from a Gaussian smearing of 0.2 eV. Each energy had a search for lower electronic states. rev-vdW-DF2's also tested for a magnet, and the other methods have spin only where it found one. Wavenumbers are with the slab held still, so by the reduced mass the stretch of a bond to one of its atoms is too low, by up to about half where that atom is much the lighter. Reactants and products are each at their lowest found, and apart, from runs that aren't among those timed here. Atoms count as bonded within 1.22 times the sum of their covalent radii plus 0.1 Å, and hollows of different stacking aren't told apart.", "search": "The learned potential PET-MAD began 18 scans and 40 guesses with the bonds half made, and refined the lowest, which it also tried at 24 other places. Another learned potential climbed from 32 copies of the lowest tops. DFT tried 2 of the lowest paths, and a lower one may exist. Moves between sites and conformers are taken to be faster than the step. One calculator jumped between all these structures, which is the likely cause of any warning on its trajectory's energy.", "known_errors": ["Against 15 barriers of small molecules on Ru, Rh, Ir and NiAl, derived from measurements (three are those of functionals that match molecular beams, one of them RPBE), the mean absolute error was 0.41 eV (46% of the mean size) in rev-vdW-DF2, 0.50 (55%) in r²SCAN+rVV10, 0.35 (39%) in optB88-vdW and 0.16 (18%) in RPBE. On average rev-vdW-DF2 put the 7 from the gas 0.56 eV (77%) too low, the 5 splittings on the surface 0.29 eV (31%) too low and the 3 recombinations 0.28 eV (22%) too high. In rev-vdW-DF2, 29 differences between them of over 0.2 eV (0.87 on average) were 58% off, and 86% had the right sign. So rev-vdW-DF2 missed our pass mark (0.2 eV and 25%, with differences under 50% off and 85% right in sign). RPBE met it. Trends between faces are barely tested. No measured case had a halogen, a precursor or a large ligand, or was on Mo or a silicide.", "A random 162 steps were searched again on PET-MAD alone, about three times as hard and from another seed. In rev-vdW-DF2 its top was over 0.1 eV lower (about 14% of a typical barrier) in 24, and that much higher in 11. Only 10 of the lower ones were converged saddles that lead to the products, and those were at most 0.5 eV lower.", "As a test of the program alone, VASP made r²SCAN+rVV10 single points on the same structures for 1099 steps of smaller fragments without spin. Its barriers differed from our DFT code's by a mean 0.004 eV (0.6% of their mean size), and by at most 0.03."], "outcome": "The top is a saddle that was converged on DFT's forces, with a negative curvature along its mode. DFT relaxations from its two sides gave the structures before and after it. Those could stop at 0.05 eV/Å, so either may be a shelf and no true minimum.", "top_above_the_reactants_eV": {"rev-vdW-DF2": 0.75, "r²SCAN+rVV10": 0.8, "optB88-vdW": 0.82, "RPBE": 0.86, "range": "0.11 eV, 14% of their mean size (0.07 eV without RPBE)"}, "reaction_energy_eV": {"rev-vdW-DF2": -0.18, "r²SCAN+rVV10": -0.04, "optB88-vdW": -0.14, "RPBE": -0.12, "range": "0.14 eV, 117% of their mean size (0.14 eV without RPBE)", "signs": "agree"}, "rates": {"about": "By transition-state theory, at kT/h over the highest in free energy of the top and the two sides, with no tunnelling, diffusion or count of equivalent paths. Where two fragments meet, a constant is per site, and is to be multiplied by both coverages. The adsorbate's atoms vibrate harmonically on a rigid slab, with imaginary modes and those under 50 cm⁻¹ raised to that, which understates the entropy of what is loosely bound.", "°C": [200, 300, 400], "forward": {"rev-vdW-DF2_zero_point_change_to_the_top_eV": -0.06, "rev-vdW-DF2_prefactor_over_the_top_at_300_°C_per_s": "3.9e+12", "log10_rate_constant_per_s": {"rev-vdW-DF2": [5.2, 6.5, 7.5], "r²SCAN+rVV10": [4.6, 6.0, 7.1], "optB88-vdW": [4.4, 5.9, 6.9], "RPBE": [4.0, 5.6, 6.6], "range": [1.2, 0.9, 0.9], "range_without_RPBE": [0.8, 0.6, 0.6]}}, "backward": {"rev-vdW-DF2_zero_point_change_to_the_top_eV": -0.01, "rev-vdW-DF2_prefactor_over_the_top_at_300_°C_per_s": "4.2e+12", "log10_rate_constant_per_s": {"rev-vdW-DF2": [2.8, 4.6, 5.8], "r²SCAN+rVV10": [3.7, 5.3, 6.4], "optB88-vdW": [2.5, 4.3, 5.5], "RPBE": [2.3, 4.1, 5.4], "range": [1.4, 1.2, 1.0], "range_without_RPBE": [1.2, 1.0, 0.9]}}}, "in_rev-vdW-DF2": {"apart": {"CHC(CH)OH*": "C to 3 Ni (×2); C to 1 Ni", "CH*": "C to 3 Ni", "CHCOH*": "C to 3 Ni (×2)"}, "along_the_path": {"before": {"eV_against_the_top_on_the_structures_mesh": -0.75, "parting_C1–C3_Å": 1.43, "bonded": "C to 3 Ni (×2); C to 1 Ni"}, "top": {"eV_against_the_top_on_the_structures_mesh": 0.0, "parting_C1–C3_Å": 1.92, "bonded": "C to 3 Ni (×2); C to 2 Ni"}, "after": {"eV_against_the_top_on_the_structures_mesh": -0.1, "parting_C1–C3_Å": 2.34, "bonded": "C to 3 Ni (×2); C to 2 Ni"}}, "at_the_top": {"bonds_to_the_slab_Å": {"C1–Ni(s)": [1.84, 1.88, 1.92], "C3–Ni(s)": [1.99, 1.99], "C4–Ni(s)": [1.98, 2.0, 2.02]}, "own_bonds_Å": {"C1–H2": 1.1, "C1–C3": 1.92, "C3–C4": 1.44, "C4–H5": 1.1, "C3–O6": 1.36, "O6–H7": 0.98}, "bader_charge_e": -0.78, "bader_charges_e": {"C1": -0.44, "H2": 0.09, "C3": 0.37, "C4": -0.37, "H5": 0.08, "O6": -1.06, "H7": 0.56}, "work_function_eV": {"clean": 5.33, "with_it": 4.86}, "d_band_centre_of_the_bonded_atoms_when_clean_eV": -1.46, "moment_of_the_cell_μB": {"clean": 41.45, "with_it": 39.31}, "largest_move_of_a_slab_atom_Å": 0.2, "wavenumbers_cm-1": "234i 146 176 255 311 359 392 440 456 572 591 733 760 899 942 1026 1168 1304 2951 3001 3566", "structure_Å": "C1 0.00 0.00 1.28; H2 -0.20 0.18 2.35; C3 1.49 -1.16 1.59; C4 2.50 -0.16 1.42; H5 3.08 0.14 2.31; O6 1.41 -1.82 2.79; H7 0.74 -2.53 2.69; Ni(s) -1.16 0.68 0.02; Ni(s) 0.15 -1.51 0.17; Ni(s) 1.33 0.80 0.15; Ni(s) 2.65 -1.58 0.02; Ni(s) 3.79 0.64 0.07"}}, "run_times": ["a search for a fragment's poses with the learned potential PET-MAD (71 atoms): 366 s on 16 vCPUs (AMD EPYC).", "a search for a step's saddles with the learned potential PET-MAD (71 atoms): 947 s on 16 vCPUs (AMD EPYC).", "rev-vdW-DF2 search for a saddle and its ends in our DFT code, with the learned potential PET-MAD choosing the steps (71 atoms): 837 s on 16 vCPUs (AMD EPYC).", "rev-vdW-DF2 relaxation of a slab in our DFT code (64 atoms): 78 s on 16 vCPUs (AMD EPYC).", "rev-vdW-DF2 single point on a slab in our DFT code, with a search for lower electronic states, 3 runs (64 to 71 atoms): 132 to 168 s each on 16 vCPUs (AMD EPYC, Intel Xeon).", "r²SCAN+rVV10 single point on a slab in our DFT code, with a search for lower electronic states, 2 runs (64 to 71 atoms): 550 to 1,489 s each on 16 vCPUs (Intel Xeon).", "optB88-vdW single point on a slab in our DFT code, with a search for lower electronic states, 2 runs (64 to 71 atoms): 158 to 250 s each on 16 vCPUs (AMD EPYC).", "RPBE single point on a slab in our DFT code, with a search for lower electronic states, 2 runs (64 to 71 atoms): 184 to 316 s each on 16 vCPUs (AMD EPYC, Intel Xeon).", "searches for saddles and their ends with a learned potential, and not DFT (71 atoms): 19 s on one shared H100.", "rev-vdW-DF2 force constants of an adsorbate by finite differences in our DFT code, 2 runs (71 atoms): 511 to 558 s each on 16 vCPUs (AMD EPYC, Intel Xeon)."]}